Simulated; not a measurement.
{"formula": "Nd2Ni7P4", "space_group": "Pmn2_1", "property": "electric field gradients and quadrupole couplings", "method": {"name": "r²SCAN", "program": "our DFT code", "known_error": "In our tests on 74 crystals, 83 quadrupole couplings of various elements lay typically 10% from the measured ones, and within 25% four times in five, though small ones can be far off."}, "notes": ["The gradients are for atoms at rest. Vzz is the tensor's principal value of largest size. A coupling is the size of eQVzz/h, for the isotope's tabulated quadrupole moment Q (Stone, IAEA, INDC(NDS)-0833, 2021). A site's number counts its element's sites in the structure's order.", "In our tests on five metals of lanthanides with 4f in the core, each relaxed in both codes, our DFT code's and VASP's gradients at atoms other than the lanthanide and Pt differed by up to a quarter, and small ones and their asymmetries by more.", "Any hyperfine field from the 4f moments of Nd is left out.", "The remaining notes are on the crystal's structure and ground state.", "Nd is calculated as trivalent, with its 4f electrons held in the core, so their moment and levels are left out. Its PAW file is pslibrary's, regenerated with an added f projector that was set by agreement with VASP."], "caution": "Some of these results are doubtful; see the notes after them.", "structure": {"cell": {"a": 3.743, "b": 9.188, "c": 10.399}, "sites": [["Nd", "2a", 0, 0.0612, 0], ["Nd", "2a", 0, 0.4364, 0.2156], ["Ni", "2a", 0, 0.0623, 0.6959], ["Ni", "2a", 0, 0.095, 0.3034], ["Ni", "2a", 0, 0.3052, 0.7908], ["Ni", "2a", 0, 0.4172, 0.5196], ["Ni", "2a", 0, 0.6815, 0.4753], ["Ni", "2a", 0, 0.725, 0.8887], ["Ni", "2a", 0, 0.7464, 0.1188], ["P", "2a", 0, 0.1844, 0.5049], ["P", "2a", 0, 0.4768, 0.9328], ["P", "2a", 0, 0.8164, 0.6899], ["P", "2a", 0, 0.8418, 0.3054]], "relaxed_in": "r²SCAN", "starting_structure": "a measured one from the Crystallography Open Database"}, "values": {"sites": {"Nd1": {"Vzz_1e21_V_per_m2": null}, "Nd2": {"Vzz_1e21_V_per_m2": null}, "Ni1": {"Vzz_1e21_V_per_m2": 0.89, "asymmetry": 0.54, "Vzz_axis": "at 69° to its shortest bond (to P)", "isotope": "61Ni", "quadrupole_coupling_size_MHz": 3.48, "highest_NQR_line_MHz": 1.82}, "Ni2": {"Vzz_1e21_V_per_m2": -2.32, "asymmetry": 0.51, "Vzz_axis": "along a", "isotope": "61Ni", "quadrupole_coupling_size_MHz": 9.08, "highest_NQR_line_MHz": 4.73}, "Ni3": {"Vzz_1e21_V_per_m2": -1.66, "asymmetry": 0.42, "Vzz_axis": "at 78° to its shortest bond (to P)", "isotope": "61Ni", "quadrupole_coupling_size_MHz": 6.52, "highest_NQR_line_MHz": 3.35}, "Ni4": {"Vzz_1e21_V_per_m2": -2.77, "asymmetry": 0.22, "Vzz_axis": "along c", "isotope": "61Ni", "quadrupole_coupling_size_MHz": 10.9, "highest_NQR_line_MHz": 5.47}, "Ni5": {"Vzz_1e21_V_per_m2": 2.06, "asymmetry": 0.68, "Vzz_axis": "towards a neighbouring P", "isotope": "61Ni", "quadrupole_coupling_size_MHz": 8.05, "highest_NQR_line_MHz": 4.33}, "Ni6": {"Vzz_1e21_V_per_m2": 0.68, "asymmetry": 0.33, "Vzz_axis": "towards a neighbouring P", "isotope": "61Ni", "quadrupole_coupling_size_MHz": 2.68, "highest_NQR_line_MHz": 1.36}, "Ni7": {"Vzz_1e21_V_per_m2": 1.41, "asymmetry": 0.8, "Vzz_axis": "along a", "isotope": "61Ni", "quadrupole_coupling_size_MHz": 5.52, "highest_NQR_line_MHz": 3.04}, "P1": {"Vzz_1e21_V_per_m2": -2.44, "asymmetry": 0.18}, "P2": {"Vzz_1e21_V_per_m2": -1.77, "asymmetry": 0.28}, "P3": {"Vzz_1e21_V_per_m2": 2.35, "asymmetry": 0.2}, "P4": {"Vzz_1e21_V_per_m2": -2.33, "asymmetry": 0.55}}}, "ground_state": {"method": "r²SCAN", "program": "our DFT code", "energy_above_hull_meV_per_atom": 0, "magnetic_order_without_4f_moments": "none"}, "notes_on_the_results": {"notes": ["In 10²¹ V/m², Vzz comes out as +3.92 (asymmetry 0.87) at Nd1 and −5.92 (asymmetry 0.46) at Nd2. That isn't given as a value, since the 4f electrons are frozen as a round shell, which leaves out their own gradient.", "At Ni1, a coarser mesh of k-points changes the gradient by 6%.", "By Löwdin's projections, Ni2's d orbitals hold 8.88 electrons, and dxy + dx²−y² − (dxz + dyz)/2 − dz² is −0.07, with z along the axis of Vzz; Ni4's d orbitals hold 8.89 electrons, and dxy + dx²−y² − (dxz + dyz)/2 − dz² is −0.22, with z along the axis of Vzz; Ni5's d orbitals hold 8.90 electrons, and dxy + dx²−y² − (dxz + dyz)/2 − dz² is +0.14, with z along the axis of Vzz. These counts move charge from anions to cations, so they compare only between sites with like neighbours, and to about 0.03 electron. A positive imbalance makes Vzz more positive, but uneven p orbitals, which aren't counted, often outweigh it.", "The gradient at Ni1, Ni2, Ni3, Ni4, Ni5, Ni6 and Ni7 is less sure than the known error says. In our repeats of gradients over 0.3 × 10²¹ V/m² that passed our other checks, our DFT code's and VASP's sizes differed by over a quarter at 17 of 48 sites of Ni and 12 of 44 of Ir, against 4% of all others.", "At P1, P2, P3 and P4, a coarser mesh of k-points may change the gradient by up to a quarter, or by 0.04 × 10²¹ V/m² where it is small.", "Where the asymmetry is near 1, Vzz's sign and axis say little."]}, "run_times": {"this_property": ["Our DFT code, r²SCAN single point with electric field gradients, 2 runs (26 atoms): 53 s (144 k-points) and 2.5 min (320 k-points) on 16 vCPUs (AMD EPYC).", "Our DFT code, r²SCAN single point (26 atoms, 240 k-points): 1.9 min on 16 vCPUs (AMD EPYC).", "Together these used 83 vCPU-minutes."]}}